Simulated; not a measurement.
{"material": "Ti₅Sn₃ on AlGaN₂(0001)", "family": "contacts to nitride semiconductors", "design": {"semiconductor": "AlGaN2", "face": "(0001)", "contact": "Ti5Sn3"}, "name": "Ti₅Sn₃ on AlGaN₂(0001)", "semiconductor": "AlGaN2", "semiconductor_face": "(0001)", "contact": "Ti5Sn3", "contact_structure": "relaxed from COD 1541129", "contact_space_group": "P6_3/mcm", "spin": "none, so any magnetic order is left out", "terminating_element": null, "segregated_element": null, "method": "Periodic cells of alternating semiconductor and contact, each with two interfaces and its own orientation of the contact, which takes the strain. The learned potential PET-MAD chose each cell's endings and arrangement. Our DFT code then relaxed all but the semiconductor's middle in r²SCAN (PAW, 480 eV). A barrier joins r²SCAN's Fermi level to the bulk's HSE06 band edges through the electrostatic potential in that middle, with spin–orbit coupling in the valence edge. It is the named face's, and the interface energy is the mean of that face's and the opposite one's. The interface energy is against the bulk semiconductor and the strained contact, whose strain energy is the learned potential's, at the chemical potentials given, which are in the middle of any range that is left free, and against the pure element for any added atoms. That with no reservoir has each cell at the potentials that favour it least, of those that the two crystals allow with the difference between the two mixed elements held as given. A relaxation has settled once its forces are under 0.12 eV/Å and the next step promises under 0.03 eV, or once they are under 0.35 eV/Å and two steps have gained under 0.03 eV.", "check_against_measurements": {"summary": "This method failed its comparison with measurements on such contacts. Against published electron barriers of 13 contacts on GaN and AlN, it was 1.16 eV off (root mean square), though studies of n-type and p-type layers differ by more than that among themselves. Within one study, the difference between two contacts was 1.00 eV off, which is worse than the 0.42 eV of predicting none. AlGaN₂, BN, most compounds and interface energies are unchecked. That comparison came before the search was made to favour stoichiometric faces, and a rerun of most of its cases was still worse than predicting none. The calculated gaps of GaN and AlN are 3.15 and 5.61 eV, against a measured 3.43 (Liu et al., MRS Proceedings) and 6.02 (Physical Review B 82, 075208, 2010). So these values are this method's, and aren't known to be a real contact's.", "properties": {}}, "notes": ["across this face the ordered alloy is a stack of pure planes, and each face is tried with only three of its four endings, so which parent compound's layer the contact meets, and a surplus of up to a plane, needn't be a preference", "on this polar face the barrier is rough, as the potential's slope in the semiconductor's middle is followed in a straight line to the face", "every interface is clean and at 0 K; the search lets the outer 3 to 4 Å of each crystal mix, which for a reactive metal can take up most or all of the contact, as that may be only 11 Å thick", "the search is short and can miss the lowest arrangement, and the barriers have no image lowering or band bending", "the k-mesh is shifted to leave out the zone's centre, so states at a band's very edge aren't sampled; a negative barrier means that the Fermi level lies in the band, and its size is rough", "VASP supplied the band edges' small steps from the k-mesh to the true extrema, and the spin–orbit shift", "the two mixed elements' chemical potentials differ as the energies of formation of AlN and GaN do, or as nearly as the contact allows", "in choosing the cells, any more or less N than a stoichiometric face has was priced at whichever end of the semiconductor's range of chemical potentials favours it least", "AlGaN₂ is an ordered crystal, which stands for the alloy with equal parts", "the search could add or remove outer atoms, so the element that meets the contact needn't be the one that usually ends this face"], "caution": "Some of these results are doubtful; see the notes after them.", "electron_barrier_eV": 1.26, "hole_barrier_eV": 2.92, "hse06_band_gap_eV": 4.18, "interface_energy_J_per_m2": -0.22, "interface_energy_with_no_reservoir_J_per_m2": 0.56, "values_are": "means over the cells", "cells_without_a_result": 0, "barrier_standard_error_eV": 0.27, "barrier_standard_error_is": "from the 0.27 eV by which such a contact's cells usually scatter", "chemical_potentials_against_the_elements_eV": {"Al": -2.6, "Ga": -0.65, "N": -0.65, "Ti": -0.36, "Sn": -0.59}, "cells": [{"contact_face": "(0001)", "contact_strains_percent": [3.5, 3.5], "area_angstrom2": 60.0, "formula": "Al28Ga28N63Sn17Ti32", "electron_barrier_eV": 1.26, "hole_barrier_eV": 2.92, "interface_energy_J_per_m2": -0.22, "rough_electron_barrier_at_the_opposite_face_eV": 1.43, "k_mesh": [4, 4, 1], "largest_force_eV_per_angstrom": 0.139, "relaxation_settled": false, "thickest_mixed_layer_angstrom": 0.0, "contact_atoms": 49, "contact_atoms_over_3.6_angstrom_from_the_semiconductors": 32, "structure_from_the_learned_potential": {"lattice_angstrom": [[-1.573, 8.172, 0.0], [-6.291, -5.448, 0.0], [0.983, -3.331, 38.419]], "species": ["Ti", "Ti", "Ti", "Sn", "Sn", "Sn", "Ti", "Ti", "Sn", "Sn", "Ti", "Ti", "Ti", "N", "N", "N", "N", "N", "N", "N", "Ga", "Ga", "Ga", "Ga", "Ga", "Ga", "Ga", "N", "N", "N", "N", "N", "N", "N", "Al", "Al", "Al", "Al", "Al", "Al", "Al", "N", "N", "N", "N", "N", "N", "N", "Ga", "Ga", "Ga", "Ga", "Ga", "Ga", "Ga", "N", "N", "N", "N", "N", "N", "N", "Al", "Al", "Al", "Al", "Al", "Al", "Al", "N", "N", "N", "N", "N", "N", "N", "Ga", "Ga", "Ga", "Ga", "Ga", "Ga", "Ga", "N", "N", "N", "N", "N", "N", "N", "Al", "Al", "Al", "Al", "Al", "Al", "Al", "N", "N", "N", "N", "N", "N", "N", "Ga", "Ga", "Ga", "Ga", "Ga", "Ga", "Ga", "Al", "Al", "Al", "N", "N", "N", "N", "N", "N", "N", "Al", "Al", "Al", "Al", "Ti", "Ti", "N", "N", "N", "N", "N", "N", "N", "Ti", "Ti", "Ti", "Ti", "Ti", "Sn", "Sn", "Sn", "Ti", "Ti", "Sn", "Sn", "Sn", "Ti", "Ti", "Ti", "Ti", "Ti", "Sn", "Sn", "Sn", "Ti", "Ti", "Ti", "Ti", "Ti", "Sn", "Sn", "Sn", "Ti", "Ti", "Ti", "Ti", "Ti"], "cartesian_positions_angstrom": [[-5.089, 4.438, -15.029], [-6.025, 1.627, -15.066], [-0.274, 1.327, -15.007], [-5.416, -1.562, -14.893], [-2.616, 6.793, -14.905], [-3.227, 2.156, -14.728], [-3.116, -0.077, -12.762], [-1.442, 2.822, -12.57], [-3.321, 5.227, -12.578], [-6.222, -0.02, -12.538], [-7.732, 2.799, -12.484], [-4.896, 2.719, -12.461], [-4.797, -2.894, -12.41], [-3.132, -0.012, -10.702], [-1.573, 2.743, -10.596], [-1.572, 8.155, -10.523], [-4.724, 2.719, -10.507], [-4.713, -2.721, -10.471], [-3.156, 5.432, -10.412], [-6.287, 0.017, -10.369], [-3.133, 1.787, -9.928], [-1.594, -0.911, -9.88], [-6.311, -3.633, -9.865], [-4.684, -0.886, -9.856], [-1.574, 4.543, -9.807], [-4.719, 4.527, -9.794], [-6.298, 1.823, -9.791], [-3.142, 1.805, -7.965], [-6.3, -3.629, -7.929], [-1.578, -0.899, -7.925], [-4.697, -0.906, -7.91], [-4.723, 4.532, -7.874], [-6.294, 1.826, -7.87], [-1.574, 4.529, -7.873], [-6.284, -0.005, -7.308], [-3.146, 5.453, -7.307], [-4.722, -2.722, -7.312], [-1.581, 2.716, -7.314], [-0.01, 0.006, -7.308], [-4.709, 2.716, -7.305], [-3.139, 0.003, -7.312], [-4.724, -2.724, -5.436], [-6.289, -0.002, -5.432], [-3.145, 0.004, -5.437], [-4.711, 2.72, -5.431], [-0.004, 0.003, -5.434], [-1.578, 2.718, -5.438], [-3.148, 5.455, -5.431], [-6.294, -3.63, -4.751], [-1.574, 4.54, -4.757], [-4.718, -0.907, -4.753], [-6.291, 1.816, -4.755], [-1.574, -0.905, -4.75], [-3.145, 1.814, -4.746], [-4.72, 4.541, -4.755], [-6.291, -3.632, -2.798], [-1.573, 4.54, -2.798], [-4.718, -0.908, -2.798], [-6.291, 1.816, -2.798], [-1.573, -0.908, -2.798], [-3.145, 1.816, -2.798], [-4.718, 4.54, -2.798], [-4.718, -2.724, -2.226], [-6.291, 0.0, -2.226], [-3.145, 0.0, -2.226], [-4.718, 2.724, -2.226], [0.0, 0.0, -2.226], [-1.573, 2.724, -2.226], [-3.145, 5.448, -2.226], [-4.718, -2.724, -0.334], [-6.291, 0.0, -0.334], [-3.145, 0.0, -0.334], [-4.718, 2.724, -0.334], [0.0, 0.0, -0.334], [-1.573, 2.724, -0.334], [-3.145, 5.448, -0.334], [-6.291, -3.632, 0.334], [-1.573, 4.54, 0.334], [-4.718, -0.908, 0.334], [-6.291, 1.816, 0.334], [-1.573, -0.908, 0.334], [-3.145, 1.816, 0.334], [-4.718, 4.54, 0.334], [-6.291, -3.632, 2.3], [-1.573, 4.54, 2.3], [-4.718, -0.908, 2.3], [-6.291, 1.816, 2.3], [-1.573, -0.908, 2.3], [-3.145, 1.816, 2.3], [-4.718, 4.54, 2.3], [-4.718, -2.724, 2.872], [-6.291, 0.0, 2.872], [-3.145, 0.0, 2.872], [-4.718, 2.724, 2.872], [0.0, 0.0, 2.872], [-1.573, 2.724, 2.872], [-3.145, 5.448, 2.872], [-4.724, -2.755, 4.757], [-6.294, 0.004, 4.779], [-3.114, 0.045, 4.763], [-4.746, 2.711, 4.794], [0.009, -0.023, 4.786], [-1.576, 2.752, 4.798], [-3.132, 5.435, 4.787], [-6.314, -3.657, 5.385], [-1.546, 4.56, 5.488], [-4.711, -0.906, 5.442], [-6.301, 1.789, 5.494], [-1.569, -0.92, 5.393], [-3.155, 1.869, 5.42], [-4.708, 4.529, 5.393], [-4.752, -2.543, 7.536], [-1.697, 8.191, 8.033], [-3.381, -0.038, 7.499], [-4.765, 4.586, 7.384], [-1.678, -0.88, 7.393], [-6.361, 1.795, 7.521], [-3.228, 1.851, 7.472], [-1.586, 4.561, 7.518], [-6.297, -3.614, 7.386], [-4.697, -0.952, 8.62], [-3.207, 5.476, 8.005], [-4.823, 2.806, 8.052], [-1.58, 2.718, 8.027], [-6.393, 0.045, 8.3], [-5.217, -4.386, 10.755], [-3.46, -1.302, 10.122], [-5.053, 3.015, 9.943], [-3.422, 5.647, 9.894], [-1.146, 2.661, 9.863], [-6.603, 0.207, 10.22], [-0.414, -0.014, 9.948], [-4.528, -2.582, 10.99], [-3.467, 0.49, 10.82], [-5.135, 1.363, 10.871], [-6.353, -1.684, 10.847], [-1.992, 6.487, 10.92], [-1.736, 1.201, 10.994], [-4.285, 4.435, 11.269], [-1.836, 3.523, 12.902], [-5.998, 2.723, 13.122], [-2.345, -1.038, 13.065], [-0.684, 1.067, 13.929], [-4.007, 4.524, 14.271], [-4.916, -3.138, 15.54], [-2.185, 6.508, 15.467], [-3.043, 2.053, 15.535], [-0.868, 3.993, 15.636], [-3.44, -0.742, 15.711], [-5.819, 1.993, 15.783], [-0.741, 0.894, 16.818], [-3.913, 4.53, 16.864], [-2.337, -1.069, 18.272], [-1.673, 3.254, 18.227], [-6.116, 3.246, 18.276], [-4.028, 1.253, 18.289], [-5.113, -1.85, 18.232], [-1.028, 6.065, 18.195], [-0.749, 0.925, 19.607], [-3.865, 4.534, 19.562], [-4.832, -3.2, 20.873], [-2.222, 6.534, 20.884], [-2.955, 2.153, 20.92], [-0.601, 4.197, 20.828], [-3.484, -0.662, 21.011], [-5.788, 1.904, 20.918], [-0.737, 0.902, 22.357], [-3.885, 4.584, 22.229]]}, "structure_relaxed_in_r2scan": {"lattice_angstrom": [[-1.573, 8.172, 0.0], [-6.291, -5.448, 0.0], [0.918, -2.984, 38.154]], "species": ["Ti", "Ti", "Ti", "Sn", "Sn", "Sn", "Ti", "Ti", "Sn", "Sn", "Ti", "Ti", "Ti", "N", "N", "N", "N", "N", "N", "N", "Ga", "Ga", "Ga", "Ga", "Ga", "Ga", "Ga", "N", "N", "N", "N", "N", "N", "N", "Al", "Al", "Al", "Al", "Al", "Al", "Al", "N", "N", "N", "N", "N", "N", "N", "Ga", "Ga", "Ga", "Ga", "Ga", "Ga", "Ga", "N", "N", "N", "N", "N", "N", "N", "Al", "Al", "Al", "Al", "Al", "Al", "Al", "N", "N", "N", "N", "N", "N", "N", "Ga", "Ga", "Ga", "Ga", "Ga", "Ga", "Ga", "N", "N", "N", "N", "N", "N", "N", "Al", "Al", "Al", "Al", "Al", "Al", "Al", "N", "N", "N", "N", "N", "N", "N", "Ga", "Ga", "Ga", "Ga", "Ga", "Ga", "Ga", "Al", "Al", "Al", "N", "N", "N", "N", "N", "N", "N", "Al", "Al", "Al", "Al", "Ti", "Ti", "N", "N", "N", "N", "N", "N", "N", "Ti", "Ti", "Ti", "Ti", "Ti", "Sn", "Sn", "Sn", "Ti", "Ti", "Sn", "Sn", "Sn", "Ti", "Ti", "Ti", "Ti", "Ti", "Sn", "Sn", "Sn", "Ti", "Ti", "Ti", "Ti", "Ti", "Sn", "Sn", "Sn", "Ti", "Ti", "Ti", "Ti", "Ti"], "cartesian_positions_angstrom": [[-5.254, 4.291, -15.172], [-5.896, 1.555, -14.974], [-0.323, 1.476, -14.934], [-5.226, -1.489, -14.892], [-2.45, 6.926, -14.935], [-3.179, 2.275, -14.734], [-2.98, -0.037, -12.807], [-1.458, 2.785, -12.488], [-3.316, 5.29, -12.614], [-6.375, -0.046, -12.571], [-7.694, 2.83, -12.476], [-4.881, 2.815, -12.477], [-4.8, -2.842, -12.409], [-3.129, 0.004, -10.705], [-1.57, 2.745, -10.53], [-1.573, 8.16, -10.513], [-4.741, 2.725, -10.502], [-4.704, -2.711, -10.462], [-3.153, 5.435, -10.364], [-6.286, 0.021, -10.357], [-3.15, 1.794, -9.943], [-1.598, -0.903, -9.895], [-6.293, -3.631, -9.867], [-4.677, -0.871, -9.882], [-1.572, 4.552, -9.798], [-4.715, 4.531, -9.801], [-6.3, 1.828, -9.8], [-3.148, 1.811, -7.942], [-6.296, -3.626, -7.903], [-1.577, -0.888, -7.904], [-4.694, -0.901, -7.901], [-4.727, 4.533, -7.854], [-6.295, 1.831, -7.853], [-1.57, 4.533, -7.848], [-6.28, -0.001, -7.319], [-3.147, 5.46, -7.322], [-4.721, -2.716, -7.318], [-1.582, 2.718, -7.321], [-0.009, 0.009, -7.311], [-4.711, 2.72, -7.308], [-3.139, 0.009, -7.318], [-4.723, -2.72, -5.423], [-6.286, 0.0, -5.422], [-3.145, 0.005, -5.424], [-4.711, 2.722, -5.417], [-0.002, 0.005, -5.419], [-1.577, 2.719, -5.425], [-3.146, 5.456, -5.423], [-6.293, -3.629, -4.758], [-1.573, 4.541, -4.768], [-4.717, -0.905, -4.759], [-6.29, 1.817, -4.763], [-1.573, -0.904, -4.758], [-3.144, 1.816, -4.753], [-4.718, 4.543, -4.764], [-6.291, -3.632, -2.798], [-1.573, 4.54, -2.798], [-4.718, -0.908, -2.798], [-6.291, 1.816, -2.798], [-1.573, -0.908, -2.798], [-3.145, 1.816, -2.798], [-4.718, 4.54, -2.798], [-4.718, -2.724, -2.226], [-6.291, 0.0, -2.226], [-3.145, 0.0, -2.226], [-4.718, 2.724, -2.226], [0.0, 0.0, -2.226], [-1.573, 2.724, -2.226], [-3.145, 5.448, -2.226], [-4.718, -2.724, -0.334], [-6.291, 0.0, -0.334], [-3.145, 0.0, -0.334], [-4.718, 2.724, -0.334], [0.0, 0.0, -0.334], [-1.573, 2.724, -0.334], [-3.145, 5.448, -0.334], [-6.291, -3.632, 0.334], [-1.573, 4.54, 0.334], [-4.718, -0.908, 0.334], [-6.291, 1.816, 0.334], [-1.573, -0.908, 0.334], [-3.145, 1.816, 0.334], [-4.718, 4.54, 0.334], [-6.291, -3.632, 2.3], [-1.573, 4.54, 2.3], [-4.718, -0.908, 2.3], [-6.291, 1.816, 2.3], [-1.573, -0.908, 2.3], [-3.145, 1.816, 2.3], [-4.718, 4.54, 2.3], [-4.718, -2.724, 2.872], [-6.291, 0.0, 2.872], [-3.145, 0.0, 2.872], [-4.718, 2.724, 2.872], [0.0, 0.0, 2.872], [-1.573, 2.724, 2.872], [-3.145, 5.448, 2.872], [-4.715, -2.753, 4.767], [-6.286, -0.023, 4.766], [-3.141, -0.028, 4.768], [-4.717, 2.703, 4.767], [0.009, -0.026, 4.765], [-1.564, 2.697, 4.767], [-3.141, 5.422, 4.767], [-6.283, -3.666, 5.438], [-1.565, 4.512, 5.426], [-4.718, -0.941, 5.427], [-6.284, 1.789, 5.437], [-1.56, -0.935, 5.426], [-3.144, 1.792, 5.42], [-4.714, 4.515, 5.436], [-4.714, -2.791, 7.99], [-1.544, 8.103, 8.006], [-3.135, -0.063, 7.922], [-4.705, 4.491, 7.405], [-1.546, -0.961, 7.386], [-6.272, 1.756, 7.404], [-3.142, 1.763, 7.376], [-1.557, 4.48, 7.387], [-6.28, -3.699, 7.404], [-4.715, -0.977, 7.386], [-3.118, 5.395, 7.96], [-4.704, 2.672, 7.98], [-1.57, 2.66, 7.952], [-6.28, -0.065, 7.978], [-4.65, -4.608, 10.871], [-3.1, -1.961, 10.615], [-4.691, 2.645, 9.896], [-3.082, 5.376, 9.869], [-1.583, 2.621, 9.861], [-6.279, -0.105, 9.897], [0.067, -0.116, 9.931], [-4.725, -2.838, 9.918], [-3.128, -0.098, 9.807], [-4.684, 0.824, 10.58], [-6.354, -1.978, 10.653], [-1.513, 6.264, 10.828], [-1.512, 0.771, 10.613], [-3.159, 3.621, 10.724], [-1.493, 4.19, 12.94], [-5.754, 1.592, 13.068], [-2.498, -0.52, 12.859], [-0.51, 1.482, 13.595], [-4.37, 4.617, 13.373], [-4.784, -2.67, 15.18], [-2.191, 7.066, 15.271], [-2.902, 2.645, 15.179], [-0.517, 4.727, 15.501], [-3.478, -0.124, 15.418], [-5.754, 2.567, 15.571], [-0.643, 1.443, 16.559], [-3.821, 5.02, 16.572], [-2.27, -0.572, 17.965], [-1.575, 3.788, 17.98], [-6.026, 3.757, 18.027], [-3.924, 1.796, 17.907], [-5.011, -1.464, 17.909], [-0.935, 6.59, 17.953], [-0.686, 1.412, 19.333], [-3.8, 5.022, 19.282], [-4.782, -2.732, 20.613], [-2.17, 7.022, 20.623], [-2.918, 2.595, 20.659], [-0.426, 4.779, 20.602], [-3.427, -0.234, 20.706], [-5.767, 2.461, 20.631], [-0.684, 1.38, 22.114], [-3.799, 5.036, 21.919]]}}], "notes_on_the_results": {"notes": ["in cell 1 the two interfaces together hold much more N than the semiconductor's formula gives, as the search could add and remove atoms; a real contact with less N to draw on could have another barrier", "the relaxation of cell 1 stopped before it had settled, so those values aren't a fully relaxed interface's", "a negative interface energy may mean that the two crystals gain by reacting, or may come from where a free chemical potential was put in its range. The barrier is that of the arrangements found, and another search could give a different one", "the search could add or remove atoms at the chemical potentials given, as if from a reservoir, and the interface energy includes what that gained; had the two crystals been their only source, with pure elements left over or the alloy's proportions shifted, the same cells would give 0.56 J/m², or less if those elements reacted in turn"]}, "run_times": ["structure search with the learned potential PET-MAD (168 atoms): 801 s on 16 vCPUs (AMD EPYC).", "r²SCAN relaxation in our DFT code (168 atoms): 613 s on 16 vCPUs (AMD EPYC).", "r²SCAN single point in our DFT code (168 atoms): 1,084 s on 16 vCPUs (AMD EPYC)."]}